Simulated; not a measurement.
{"material": "Pnma CaZrO₃(100) on P4₂/mnm RuO₂(100)", "what": "A dielectric film's permittivity, and the inverse capacitance of its ideal interface, calculated in r²SCAN+rVV10", "check_against_measurements": "The interface capacitance from this method failed its check against measurements, so it is only an ideal, abrupt interface's and shouldn't be taken for a real device's. On six measured capacitors it did worse than guessing, being about 60 m²/F too low for two of amorphous Al₂O₃, for which sapphire stood in, and from 7 too low to 9 too high for the others. The permittivities were far better than guessing, but also missed the bars that were set beforehand: the static one through a few crystals with soft modes, and the electronic one narrowly.", "cell": {"method": "Both lattices are from r²SCAN+rVV10 in VASP, and the electrode is strained to fit the film. This is the pair's smallest fit, whose faces needn't be those that would grow. The learned potential PET-MAD, with D3's dispersion, relaxed 32 placings and chose the endings and how the two lie. r²SCAN+rVV10 in our DFT code then relaxed the stack to 0.01 eV/Å, within any symmetry that it nearly had, and with the electrode's last 3 Å held where that potential left it. The DFT runs have no spin. It wasn't searched for unstable modes, and nothing tests whether the two would react.", "film": {"bulk_lattice_lengths_A": [5.766, 7.999, 5.572], "atoms": 90, "thickness_between_outer_atoms_A": 25.4, "plane_at_the_interface_before_relaxing": "2 O"}, "electrode": {"bulk_lattice_lengths_A": [4.469, 4.469, 3.11], "atoms": 54, "thickness_between_outer_atoms_A": 12.6, "plane_at_the_interface_before_relaxing": "3 O", "strain_in_the_plane": "+4.7% and +2.1%"}, "shortest_distance_across": "1.92 Å, from the electrode's Ru to the film's O"}, "definitions": "The permittivity is along the film's normal. For a film of thickness t, 1/C per area is t/(ε ε₀) plus this one interface's inverse capacitance, and a capacitor's other interface adds its own. t counts from where the film would begin if all its atoms had the density of its middle, and each Å by which that plane is moved into the film adds 11.29/ε m²/F. A negative value only means that the film acts thinner than t. The added oxide thickness is the same quantity in Å of SiO₂. The electrode's imperfect screening is included. A small part of that, the Fermi level's rise within its bands, was worked out from its levels outside the program. Here t counts from 0.20 Å above the electrode's highest atom. Our DFT code's own output counts t from the input's dielectric_boundary, midway between the two sides, and lacks that small part, so it prints another value.", "with_relaxed_ions": {"method": "r²SCAN+rVV10, on 5×3 k-points with 0.15 eV of Gaussian smearing. A charged sheet over the film draws in 3×10¹² electrons per cm², and the values come from a straight line through the potential's change in the film. The ions relax in its field, at 0 K, with the film free along its normal and in shear but clamped in its plane. Constant forces cancel those that the first relaxation left.", "program": "Our DFT code (PAW, 500 eV)", "known_error": "The permittivity was a median of 4% from measurements at room temperature, on 39 crystals, but four of the five measured above 30 came out 18 to 110% too high. The inverse capacitance failed its check, and in trials on about 40 stacks a thicker film, a tighter relaxation or an electrode's finer k-mesh moved it by up to 0.8 m²/F, but for one that then fell into another structure.", "errors_from_the_lines_bend_and_any_leak_alone": {"permittivity": 0.1, "inverse_capacitance_m2_per_F": 0.02}, "static_permittivity": 27.8, "inverse_interface_capacitance_m2_per_F": 0.6, "added_oxide_thickness_A": 0.2}, "with_frozen_ions": {"method": "r²SCAN+rVV10, on 5×3 k-points with 0.15 eV of Gaussian smearing. A charged sheet over the film draws in 3×10¹² electrons per cm², and the values come from a straight line through the potential's change in the film. The ions are frozen.", "program": "Our DFT code (PAW, 500 eV)", "known_error": "The permittivity was 5% too high on average, against 36 measured crystals. This inverse capacitance wasn't compared with measurements. A k-mesh twice as fine moved it by up to 0.3 m²/F on ten electrodes. VASP repeated it within 0.5 on five of the six stacks that had a value in both codes.", "errors_from_the_lines_bend_and_any_leak_alone": {"permittivity": 0.002, "inverse_capacitance_m2_per_F": 0.01}, "electronic_permittivity": 4.32, "inverse_interface_capacitance_m2_per_F": 0.7, "added_oxide_thickness_A": 0.2}, "bulk_crystal": {"method": "The dielectric response of the film's bulk crystal in r²SCAN+rVV10, along the film's normal, at 0 K and in a fixed cell", "program": "our DFT code", "known_error": "Against measurements, the electronic value was 5% too high on average (41 crystals). The static one was a median of 5% off (43), but up to 60% too high where a mode is soft, and over three times too high in rutile.", "warnings": ["Some of these results are doubtful; see the notes after them."], "pressure_at_this_lattice_GPa": -0.7, "static_permittivity": 28.4, "electronic_permittivity": 4.32, "notes_on_the_results": {"warnings": ["The static dielectric tensor may be off by 0.2% because a polar mode is soft. Rerun with .accuracy('high') and without any SCF tolerance, then compare the two tensors."]}}, "structure": {"about": "As relaxed above. The first 90 atoms are the film's.", "cell_in_the_plane_A": [[5.572, 0.0], [0.0, 7.999]], "symbols": "O O Ca O Zr Zr O Ca O O O O Ca O Zr Zr O Ca O O O O Ca O Zr Zr O Ca O O O O Ca O Zr Zr O Ca O O O O Ca O Zr Zr O Ca O O O O Ca O Zr Zr O Ca O O O O Ca O Zr Zr O Ca O O O O Ca O Zr Zr O Ca O O O O Ca O Zr Zr O Ca O O O Ru O O Ru O O Ru O O Ru O O Ru O O Ru O O Ru O O Ru O O Ru O O Ru O O Ru O O Ru O O Ru O O Ru O O Ru O O Ru O O Ru O O Ru O", "positions_A": "3.62 3.91 44.07; 3.62 0.19 44.07; 2.83 6.05 43.41; 0.46 2.05 43.58; 5.32 0.15 43.15; 5.32 3.95 43.16; 5.16 6.05 43.12; 2.64 2.05 43.10; 1.61 4.47 42.09; 1.61 7.63 42.09; 4.47 3.62 41.40; 4.47 0.49 41.40; 0.03 6.05 40.68; 2.10 2.05 40.61; 2.66 0.06 40.37; 2.66 4.05 40.37; 3.31 6.05 40.19; 5.41 2.05 39.96; 1.03 4.52 39.18; 1.03 7.58 39.18; 3.80 3.60 38.61; 3.80 0.50 38.61; 2.62 6.05 37.79; 0.51 2.05 37.69; -0.10 0.04 37.45; -0.10 4.06 37.45; 4.87 6.05 37.22; 2.77 2.05 37.17; 1.60 4.52 36.32; 1.60 7.58 36.31; 4.39 3.59 35.73; 4.39 0.51 35.73; -0.02 6.05 34.88; 2.09 2.05 34.83; 2.69 0.05 34.59; 2.69 4.05 34.59; 3.30 6.05 34.34; 5.41 2.05 34.29; 1.01 4.51 33.44; 1.01 7.59 33.43; 3.79 3.59 32.86; 3.79 0.51 32.85; 2.62 6.05 32.01; 0.51 2.05 31.95; -0.09 0.05 31.71; -0.09 4.05 31.71; 4.87 6.05 31.47; 2.77 2.06 31.41; 1.60 4.51 30.57; 1.59 7.58 30.56; 4.38 3.59 29.99; 4.38 0.51 29.97; -0.02 6.05 29.13; 2.09 2.05 29.08; 2.69 0.05 28.83; 2.69 4.05 28.84; 3.30 6.05 28.59; 5.40 2.06 28.54; 1.00 4.50 27.70; 1.01 7.58 27.67; 3.80 3.57 27.12; 3.78 0.51 27.10; 2.61 6.07 26.23; 0.51 2.04 26.19; -0.11 0.05 25.96; -0.09 4.06 25.97; 4.87 6.05 25.74; 2.77 2.06 25.65; 1.58 4.50 24.81; 1.53 7.58 24.74; 4.36 3.58 24.28; 4.35 0.50 24.24; 0.02 6.08 23.38; 2.11 2.05 23.28; 2.70 8.03 23.05; 2.71 4.05 23.09; 3.34 6.06 22.92; 5.39 2.06 22.86; 1.07 4.62 21.93; 1.10 7.54 21.74; 3.86 3.72 21.38; 3.81 0.44 21.36; 2.73 5.92 20.56; 0.36 2.11 20.72; 5.44 0.05 20.14; 0.00 4.05 20.22; 4.86 6.09 19.74; 2.64 1.97 19.99; 2.07 4.04 19.40; 1.09 0.82 18.71; 4.95 6.06 6.00; 0.74 7.08 6.89; 0.60 5.19 7.74; 5.20 7.89 8.17; 3.60 7.03 9.03; 1.99 6.18 9.89; 4.77 6.19 10.31; 0.81 7.04 11.17; 0.56 5.22 12.02; 5.21 7.89 12.43; 3.60 7.03 13.28; 1.99 6.18 14.14; 4.77 6.19 14.57; 0.82 7.04 15.41; 0.57 5.22 16.24; 5.21 7.84 16.68; 3.57 7.05 17.50; 2.03 6.30 18.40; 1.23 0.73 6.00; 2.60 1.75 6.89; 2.46 7.85 7.74; 1.49 2.56 8.17; 5.46 1.70 9.03; 3.84 0.85 9.89; 1.06 0.85 10.31; 2.66 1.70 11.17; 2.42 7.88 12.02; 1.49 2.55 12.43; 5.45 1.70 13.29; 3.84 0.85 14.14; 1.06 0.86 14.56; 2.68 1.71 15.42; 2.44 7.89 16.26; 1.53 2.60 16.72; 5.49 1.69 17.47; 4.02 0.76 18.57; 3.09 3.39 6.00; 4.46 4.42 6.89; 4.31 2.52 7.74; 3.34 5.22 8.17; 1.74 4.36 9.03; 0.13 3.52 9.89; 2.91 3.52 10.31; 4.52 4.37 11.17; 4.28 2.55 12.02; 3.35 5.22 12.43; 1.73 4.37 13.29; 0.13 3.52 14.15; 2.91 3.52 14.55; 4.51 4.36 15.43; 4.29 2.52 16.24; 3.33 5.20 16.75; 1.69 4.46 17.55; 5.47 3.53 18.26"}, "notes_on_the_results": {"warnings": ["At the interface, 1 O of the film's atoms lost at least half of their bonds within it."]}, "run_times": ["structure search with the learned potential PET-MAD and D3 (144 atoms): 343 s on 16 vCPUs (AMD EPYC).", "r²SCAN+rVV10 relaxation of the stack in our DFT code (144 atoms): 342 s on 32 vCPUs (AMD EPYC).", "r²SCAN+rVV10 gating of the stack with frozen ions in our DFT code (144 atoms): 770 s on 16 vCPUs (AMD EPYC).", "r²SCAN+rVV10 gating of the stack with relaxed ions in our DFT code (144 atoms): 3,230 s on 32 vCPUs (AMD EPYC).", "r²SCAN+rVV10 dielectric response of the bulk crystal in our DFT code (20 atoms): 109 s on 16 vCPUs (AMD EPYC)."]}